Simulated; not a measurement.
{"formula": "Cs2NiF5", "space_group": "P4/mmm", "property": "band gap and magnetic moments under pressure", "method": {"name": "r²SCAN+U (U = 2.4 eV on Ni), from cells of slightly less and more volume with the shape and atoms relaxed, at 0 K", "program": "dft", "known_error": "In our tests of r²SCAN on nine mostly stiff crystals without moments, the gap's dE/d ln V was on average 1.0 eV from the measured one and its dE/dP 7 meV per GPa, though a soft crystal's error per GPa can be many times that, and those tests say nothing of a magnet's slopes."}, "notes": ["The remaining notes are on the crystal's structure and ground state.", "In our tests on five chlorides and bromides, the gap in r²SCAN with a U was up to 1.5 eV too narrow. We have tested no fluoride, whose gap may be several eV too narrow.", "r²SCAN+U can choose the wrong magnetic order, or give one to a crystal that really has none."], "caution": "Some of these results are doubtful; see the notes after them.", "structure": {"cell": {"a": 6.375, "c": 4.108}, "sites": [["Cs", "2e", 0, 0.5, 0.5], ["Ni", "1a", 0, 0, 0], ["F", "1b", 0, 0, 0.5], ["F", "4j", 0.2015, 0.2015, 0]], "relaxed_in": "r²SCAN+U (U = 2.4 eV on Ni)", "starting_structure": "a calculated one, made by putting other elements into a structure from the Materials Project or the Crystallography Open Database and relaxing it with the learned potential PET-OMat"}, "values": {"gap_slope_with_pressure_meV_per_GPa": 26.5, "gap_slope_with_log_volume_eV": -0.65, "least_direct_gap_slope_with_log_volume_eV": -0.73, "log_moment_slope_with_log_volume": 0.1, "hydrostatic_bulk_modulus_GPa": 24.4}, "ground_state": {"method": "r²SCAN+U", "program": "dft", "energy_above_hull_meV_per_atom": 0, "band_gap_eV": 1.9, "magnetic_order": "antiferromagnetic"}, "notes_on_the_results": {"notes": ["With 2% less and more volume (steps of 0.02 in ln V), and the shape and atoms relaxed, in the same magnetic order, the pressure changes by +0.51 and −0.46 GPa, which is a bulk modulus of 24.4 GPa. Each 1% of volume changes a by 0.45% and c by 0.10%.", "The r²SCAN+U gap changes by +13 meV when squeezed and by −13 meV when stretched, so dE/d ln V is −0.65 eV and dE/dP is 26.5 meV per GPa.", "The least direct gap changes by +15 meV when squeezed and by −14 meV when stretched, so its dE/d ln V is −0.73 eV and its dE/dP is 29.9 meV per GPa.", "The integral of the spin density's size, which is 0.15 μB per atom, changes by −0.20% when squeezed and by +0.18% when stretched, so d ln m/d ln V is 0.10.", "A slope of under 1 eV in the volume is within the method's error, so even its sign is unsure."]}, "run_times": {"this_property": ["r²SCAN+U relaxation in a fixed cell, 5 runs (16 atoms, 5×5×5 k-mesh, spin-polarised): from 6 s (1 step) to 17 s (3 steps) on 16 vCPUs, summing to 51 s.", "r²SCAN+U single point with band energies, 3 runs (16 atoms, 5×5×5 k-mesh, bands at 15 k-points, spin-polarised): 8 to 15 s each on 16 vCPUs (Intel Xeon), summing to 33 s.", "Together these used 22 vCPU-minutes."]}}